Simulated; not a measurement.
{"material": "amorphous SiO₂/largely crystalline HfO₂ with an oxide layer of 75% Li and 25% Dy", "family": "dipole layers between amorphous silica and largely crystalline hafnia", "design": {"dopant": "Li", "codopant": "Dy", "share": 25}, "added_cations_1e14_per_cm2": {"Dy": 1.81, "Li": 5.44}, "method": "Learned potentials made this structure. NEP89 quenched the two films, and PET-MAD relaxed them, and then, with every mass set to 25 u, melted the middle of the stack at 5000 K, held it at 3200 K for 4.5 ps, cooled it to 1400 K in 9 ps and then to 100 K, and relaxed it. r²SCAN in our DFT code at 500 eV (PAW, Γ point, dipole correction) then relaxed it for up to 12 steps, towards 0.12 eV/Å. Atoms tagged 0 stayed where the potentials put them, and those tagged 2 moved as one body. The undoped stacks' and crystalline oxides' values were calculated beforehand in our DFT code, with the same PAW files. A threshold shift is the vacuum step of a blank, which is the same stack with a layer of HfO₂, less this stack's. The learned potential is poor for open 4f shells, so it melted Y in place of Dy, and only the DFT relaxation tells the two apart. There Dy is trivalent, with its 4f electrons held in the core, so their levels are left out of the gap.", "check_against_measurements": "This method missed its check: for six elements, differences between mean shifts were 0.32 V off, where 0.25 was allowed and predicting no change gives 0.44. That supports a large change's direction, and not its size. The other quantities are unchecked. Measured with Dy alone, in other stacks: about −0.25 V from a 1 nm cap, of which an unknown share reached the interface (Van Elshocht et al., Journal of Vacuum Science and Technology B 27, 209, 2009). No measured shift was compared for Li.", "limits": "There is no silicon channel, gate metal or fixed charge, and the layer was put at the interface by hand. The potentials have no explicit long-range electrostatics. PET-MAD's energies favour large dipoles more than r²SCAN's do, so it probably exaggerates differences between layers. The slab's free faces can set its gap. The melt's height is fixed by an assumed volume for each oxide, which the added thickness mostly repeats.", "note": "This is one small glass. Its step scatters from glass to glass by 0.6 to 1.2 V, depending on the layer, so only the mean of many is a prediction. A state's shares are as our DFT code divides it among the atoms, and another division would give other shares.", "caution": "Some of these results are doubtful; see the notes after them.", "zero_of_the_shifts": "The blank only adds HfO₂ to HfO₂, which should shift nothing, yet its vacuum step lies 0.26 ± 0.05 V from that of the stack with no layer, for an unknown cause. So the zero of these shifts is unsure by about that much, and those from the blank were mostly more negative than the measured ones.", "threshold_shift_of_all_cells_V": {"mean": -0.707, "standard_error": 0.075, "cells": 128, "mean_from_the_stack_with_no_layer": -0.443}, "r2SCAN": {"vacuum_step_hafnia_less_silica_eV": -1.165, "slab_gap_eV": 4.414, "highest_filled_state_shares": {"O": 0.94, "Si": 0.01, "Hf": 0.04, "Li": 0.02, "Dy": 0.0}, "lowest_empty_state_shares": {"O": 0.4, "Si": 0.0, "Hf": 0.6, "Li": 0.0, "Dy": 0.0}, "threshold_shift_V": -0.111, "largest_force_left_eV_per_angstrom": 0.086, "dopants": {"Dy": {"effective_coordination_number": 5.78, "oxygen_bond_angstrom": 2.263, "share_of_its_oxygens_on_Si": 0.42, "share_of_its_oxygens_on_Hf": 0.67}, "Li": {"effective_coordination_number": 2.95, "oxygen_bond_angstrom": 1.984, "share_of_its_oxygens_on_Si": 0.71, "share_of_its_oxygens_on_Hf": 0.71}}, "Si_O_Si_bridges": 39, "oxygens_on_one_Si": 18, "O_O_bonds": 0}, "structure_from_the_learned_potentials": {"cell_angstrom": [10.5, 10.5, 28.0], "elements": "O O O O O O Si O Si Si Si O O O O O Si Si Si O O O O O O Si Si Si O O O Si O O O O Si O O O O Si O O O O Si Si O O Si Si O O Si O O O O O Si Si Si Si O O O Si O O O Si O O Hf O O Hf Hf Hf O O O Hf O O O O Hf O O O Hf O O Hf O O O O Hf O Hf O O Hf O O O O O O Hf Hf Hf O Hf Hf O O O Hf Hf O Hf O O O Hf O Hf O O O O O O O O Hf Hf O O Hf Li O Li O O Li O Dy Li Li O O Dy Li", "tags": "01000110010010111010110110011101111010000110111101110000110000011010101022221112112112212212212122211122122221112211111112221112121121212122221111111111111111", "positions_angstrom": [[2.609, 7.785, 8.339], [6.302, 5.391, 11.636], [5.663, 5.964, 8.556], [4.306, 8.141, 6.391], [8.296, 1.01, 6.227], [6.866, 8.039, 11.999], [7.507, 1.672, 13.061], [8.242, 5.737, 7.551], [5.286, 4.387, 8.49], [8.589, 5.705, 13.952], [10.488, 8.053, 6.505], [6.395, 3.799, 7.48], [3.168, 8.711, 11.412], [2.153, 3.563, 5.771], [5.381, 3.67, 9.961], [1.285, 9.787, 9.464], [2.035, 7.593, 11.83], [8.825, 5.439, 6.064], [1.268, 8.211, 9.133], [3.838, 4.085, 7.828], [4.381, 0.651, 10.332], [1.09, 8.095, 13.032], [0.274, 1.742, 6.06], [7.072, 2.649, 11.749], [5.148, 9.936, 12.473], [6.728, 1.001, 6.558], [0.624, 3.317, 6.305], [3.721, 1.172, 17.01], [7.747, 6.808, 9.867], [10.149, 0.766, 11.026], [6.477, 1.127, 8.185], [5.642, 0.255, 9.325], [10.112, 4.983, 13.945], [6.747, 10.103, 10.317], [4.751, 3.534, 12.652], [6.797, 8.0, 7.575], [0.917, 3.454, 9.425], [1.538, 8.068, 5.987], [9.853, 0.628, 8.255], [2.889, 5.972, 6.315], [6.051, 10.086, 6.134], [1.49, 8.314, 14.629], [1.364, 1.884, 9.452], [4.785, 4.361, 5.411], [2.81, 0.682, 12.438], [2.012, 4.327, 10.224], [3.789, 10.234, 11.609], [0.348, 0.611, 9.59], [9.567, 6.902, 5.767], [10.137, 3.789, 10.439], [6.624, 9.627, 11.871], [7.37, 6.607, 11.426], [9.976, 4.324, 5.735], [4.895, 9.647, 8.455], [7.15, 6.618, 8.368], [6.222, 2.207, 5.574], [2.858, 7.516, 15.038], [1.09, 7.38, 10.511], [7.487, 4.775, 5.302], [0.604, 3.731, 7.859], [3.409, 4.463, 6.294], [5.507, 8.925, 7.137], [6.265, 3.812, 5.86], [5.879, 3.807, 11.522], [1.481, 9.931, 14.653], [0.049, 7.833, 8.156], [8.375, 10.045, 16.804], [2.859, 7.511, 6.755], [8.62, 6.169, 12.355], [9.984, 9.557, 6.156], [7.648, 0.084, 12.672], [9.77, 0.587, 6.648], [8.935, 3.727, 20.684], [1.942, 8.978, 20.691], [7.186, 10.392, 21.17], [3.686, 1.332, 22.698], [0.238, 5.008, 19.0], [5.091, 3.192, 14.868], [1.959, 3.729, 18.566], [5.437, 2.479, 22.272], [9.351, 7.33, 17.787], [1.833, 7.383, 17.867], [3.691, 9.023, 22.65], [9.461, 3.277, 15.109], [5.167, 0.324, 17.207], [1.939, 6.256, 20.882], [7.188, 6.583, 22.694], [5.923, 2.904, 16.695], [7.187, 5.142, 21.168], [1.938, 3.728, 20.687], [9.034, 2.106, 13.396], [5.441, 3.725, 20.685], [3.687, 10.391, 21.173], [4.306, 7.983, 17.407], [8.937, 8.976, 20.688], [3.586, 6.29, 16.521], [0.189, 6.582, 22.696], [5.436, 1.005, 20.884], [7.188, 1.333, 22.694], [4.185, 4.96, 15.012], [7.132, 1.184, 17.301], [7.657, 4.429, 14.4], [8.937, 2.48, 22.269], [3.689, 3.774, 22.644], [1.992, 4.944, 16.9], [1.94, 7.727, 22.274], [1.938, 1.006, 20.883], [0.187, 1.334, 22.696], [3.69, 6.581, 22.694], [0.323, 7.63, 15.545], [3.703, 4.814, 19.088], [3.6, 2.436, 18.056], [0.188, 10.393, 21.172], [3.688, 5.142, 21.168], [8.725, 9.061, 18.507], [7.27, 2.435, 18.823], [5.524, 3.905, 18.49], [0.352, 6.254, 17.102], [7.327, 4.924, 18.921], [2.387, 0.235, 17.125], [8.696, 2.31, 16.716], [5.438, 7.728, 22.27], [1.938, 2.479, 22.272], [0.187, 9.024, 22.647], [5.395, 9.115, 18.529], [3.683, 10.036, 19.19], [0.373, 2.498, 18.345], [8.938, 1.003, 20.882], [1.99, 9.239, 18.496], [5.436, 8.976, 20.685], [0.858, 4.69, 11.912], [7.124, 10.347, 19.028], [5.438, 6.254, 20.879], [0.516, 2.151, 15.128], [7.185, 9.025, 22.644], [6.975, 7.892, 18.327], [7.188, 3.776, 22.646], [2.421, 6.072, 12.251], [0.185, 3.775, 22.643], [0.188, 5.143, 21.169], [8.938, 7.728, 22.273], [8.939, 6.255, 20.882], [0.147, 9.898, 18.931], [9.091, 3.497, 18.492], [3.815, 5.337, 13.236], [5.383, 5.484, 17.217], [3.057, 2.589, 11.653], [8.21, 6.899, 14.971], [1.47, 3.094, 12.649], [9.094, 8.5, 15.515], [3.787, 1.758, 15.458], [0.685, 1.07, 13.197], [3.202, 0.236, 14.404], [0.624, 1.214, 16.79], [6.501, 1.826, 14.276], [9.36, 4.753, 16.776], [7.442, 6.209, 17.032], [9.04, 2.364, 10.975]]}, "structure_after_r2SCAN": {"cell_angstrom": [10.5, 10.5, 28.0], "elements": "O O O O O O Si O Si Si Si O O O O O Si Si Si O O O O O O Si Si Si O O O Si O O O O Si O O O O Si O O O O Si Si O O Si Si O O Si O O O O O Si Si Si Si O O O Si O O O Si O O Hf O O Hf Hf Hf O O O Hf O O O O Hf O O O Hf O O Hf O O O O Hf O Hf O O Hf O O O O O O Hf Hf Hf O Hf Hf O O O Hf Hf O Hf O O O Hf O Hf O O O O O O O O Hf Hf O O Hf Li O Li O O Li O Dy Li Li O O Dy Li", "tags": "01000110010010111010110110011101111010000110111101110000110000011010101022221112112112212212212122211122122221112211111112221112121121212122221111111111111111", "positions_angstrom": [[2.609, 7.785, 8.339], [6.489, 5.489, 11.571], [5.663, 5.964, 8.556], [4.306, 8.141, 6.391], [8.296, 1.01, 6.227], [6.98, 8.14, 12.01], [7.73, 1.811, 13.049], [8.242, 5.737, 7.551], [5.286, 4.387, 8.49], [8.902, 5.984, 13.732], [10.488, 8.053, 6.505], [6.395, 3.799, 7.48], [3.39, 8.833, 11.235], [2.153, 3.563, 5.771], [5.465, 3.7, 9.96], [1.294, 9.816, 9.427], [2.283, 7.727, 11.713], [8.825, 5.439, 6.064], [1.274, 8.242, 9.112], [3.838, 4.085, 7.828], [4.497, 0.761, 10.321], [1.428, 8.345, 12.91], [0.274, 1.742, 6.06], [7.235, 2.755, 11.732], [5.289, 10.058, 12.486], [6.728, 1.001, 6.558], [0.624, 3.317, 6.305], [4.12, 1.576, 16.814], [7.795, 6.947, 9.799], [10.221, 0.857, 10.993], [6.477, 1.127, 8.185], [5.688, 0.248, 9.312], [10.421, 5.248, 13.678], [6.817, 10.124, 10.295], [4.954, 3.687, 12.613], [6.797, 8.0, 7.575], [1.045, 3.497, 9.392], [1.538, 8.068, 5.987], [9.853, 0.628, 8.255], [2.889, 5.972, 6.315], [6.051, 10.086, 6.134], [1.775, 8.578, 14.502], [1.435, 1.909, 9.403], [4.785, 4.361, 5.411], [2.966, 0.78, 12.426], [2.194, 4.403, 10.066], [3.947, 10.342, 11.6], [0.388, 0.66, 9.549], [9.567, 6.902, 5.767], [10.322, 3.898, 10.438], [6.754, 9.734, 11.873], [7.504, 6.75, 11.36], [9.976, 4.324, 5.735], [4.895, 9.647, 8.455], [7.15, 6.618, 8.368], [6.222, 2.207, 5.574], [3.201, 7.924, 14.956], [1.2, 7.435, 10.513], [7.487, 4.775, 5.302], [0.604, 3.731, 7.859], [3.409, 4.463, 6.294], [5.507, 8.925, 7.137], [6.265, 3.812, 5.86], [6.064, 3.91, 11.464], [1.527, 10.173, 14.595], [0.049, 7.833, 8.156], [8.826, 10.502, 16.478], [2.859, 7.511, 6.755], [8.855, 6.366, 12.132], [9.984, 9.557, 6.156], [7.783, 0.217, 12.656], [9.77, 0.587, 6.648], [9.377, 4.233, 20.385], [2.384, 9.484, 20.392], [7.627, 10.898, 20.87], [4.127, 1.838, 22.399], [0.626, 5.414, 18.748], [5.442, 3.603, 14.712], [2.361, 4.096, 18.298], [5.879, 2.985, 21.973], [9.721, 7.729, 17.596], [2.178, 7.708, 17.664], [4.132, 9.529, 22.35], [9.825, 3.573, 14.878], [5.579, 0.746, 16.924], [2.38, 6.762, 20.582], [7.63, 7.089, 22.394], [6.302, 3.394, 16.519], [7.628, 5.648, 20.868], [2.379, 4.234, 20.387], [9.269, 2.288, 13.259], [5.882, 4.231, 20.386], [4.128, 10.897, 20.873], [4.47, 8.478, 17.428], [9.378, 9.482, 20.388], [3.917, 6.684, 16.478], [0.63, 7.088, 22.396], [5.877, 1.511, 20.584], [7.629, 1.839, 22.394], [4.546, 5.345, 14.914], [7.52, 1.628, 17.003], [7.966, 4.729, 14.224], [9.378, 2.986, 21.97], [4.13, 4.28, 22.344], [2.343, 5.29, 16.644], [2.381, 8.233, 21.974], [2.379, 1.512, 20.584], [0.628, 1.84, 22.397], [4.131, 7.087, 22.395], [0.617, 7.797, 15.313], [4.091, 5.332, 18.742], [3.972, 2.818, 17.874], [0.629, 10.899, 20.872], [4.129, 5.648, 20.868], [9.19, 9.539, 18.169], [7.659, 2.893, 18.564], [5.962, 4.418, 18.239], [0.696, 6.583, 16.932], [7.756, 5.408, 18.651], [2.833, 0.577, 16.779], [9.114, 2.701, 16.516], [5.88, 8.234, 21.97], [2.379, 2.985, 21.972], [0.628, 9.53, 22.348], [5.809, 9.605, 18.278], [4.105, 10.628, 18.894], [0.765, 2.906, 18.114], [9.379, 1.509, 20.582], [2.511, 9.592, 18.204], [5.877, 9.482, 20.385], [1.134, 4.854, 11.786], [7.582, 10.821, 18.73], [5.88, 6.76, 20.58], [0.832, 2.41, 14.93], [7.626, 9.531, 22.344], [7.345, 8.435, 17.862], [7.629, 4.282, 22.346], [2.716, 6.227, 12.131], [0.626, 4.281, 22.343], [0.629, 5.649, 20.869], [9.38, 8.234, 21.973], [9.38, 6.761, 20.582], [0.625, 10.316, 18.562], [9.477, 3.912, 18.246], [4.139, 5.676, 13.149], [5.801, 6.043, 17.012], [3.311, 2.672, 11.664], [8.566, 7.242, 14.673], [1.706, 3.239, 12.515], [9.484, 8.87, 15.148], [4.132, 2.213, 15.291], [0.855, 1.227, 13.05], [3.212, 0.617, 14.547], [0.922, 1.472, 16.628], [6.877, 2.053, 14.366], [9.718, 5.124, 16.51], [7.858, 6.665, 16.743], [9.216, 2.521, 11.004]]}, "notes_on_the_results": {"known_limit": "Where our DFT code holds a lanthanide's 4f shell in the core, it uses pslibrary's PAW files with an added f projector. That projector was set by agreement with VASP, so a repeat in VASP isn't wholly independent. "}, "run_times": ["melt and quench of 2 cells with the learned potential PET-MAD, 64 runs (158 atoms): 2,567 to 4,824 s each on 4 vCPUs (AMD EPYC, Intel Xeon).", "r²SCAN relaxation in our DFT code, 128 runs (158 atoms): 110 to 700 s each on 16 vCPUs (AMD EPYC, Intel Xeon).", "HSE06 single point in our DFT code, 4 runs (158 atoms): 462 to 659 s each on 16 vCPUs (AMD EPYC)."]}